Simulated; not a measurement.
{"formula": "MgTe", "space_group": "F-43m", "property": "Pockels effect", "method": {"name": "r²SCAN perturbation theory for χ⁽²⁾, the Raman tensors and the Born charges, and r²SCAN+rVV10 finite displacements for the vibrations at Γ, in a clamped cell at 0 K and at low optical frequency", "program": "The DFT code, with our own scripts for combining those by Veithen, Gonze and Ghosez's formula", "known_error": "In our tests on ten bulk crystals with gaps over 1.5 eV in r²SCAN, a main entry was typically 16% from the measured one and 0.6 to 1.3 times it, but three or four times off against films of AlN and GaN, and other entries were rougher."}, "notes": ["r is in Voigt's notation, with x, y and z along a, b and c. Symmetry gives the entries that aren't listed, and all change sign in the inverted crystal.", "Each largest value is over all polarisations of the light and directions of the field. The field's sense, which isn't given, is the one that makes r positive, and its parts' signs follow that.", "A field E changes the refractive index n by −n³rE/2.", "A direction in square brackets is a lattice vector's.", "The values leave out spin–orbit coupling.", "The remaining notes are on the crystal's structure and ground state.", "The gap in r²SCAN+rVV10 is typically 20 to 30% too narrow, by our tests.", "With spin–orbit coupling a gap in r²SCAN+rVV10 is usually too narrow, so it needn't be nearer the real one than the gap without."], "structure": {"cell": {"a": 6.441}, "sites": [["Mg", "4a", 0, 0, 0], ["Te", "4c", 0.25, 0.25, 0.25]], "relaxed_in": "r²SCAN+rVV10", "starting_structure": "a calculated one from the Open Quantum Materials Database"}, "values": {"largest_r_pm_per_V": 1.5, "largest_n3r_pm_per_V": 16.6, "largest_n3r_over_the_permittivity_along_the_field_pm_per_V": 2.31, "of_the_largest_r": {"light_polarised": "along [111]", "field": "along [111]", "electrons_part_pm_per_V": 1.95, "ions_part_pm_per_V": -0.45, "clamped_permittivity_along_the_field": 7.2, "vibrations_that_give_most": [{"frequency_cm-1": 242, "part_pm_per_V": -0.45, "kinetic_energy": "84% on Mg and 16% on Te"}]}, "r_pm_per_V": {"r41": -1.3}, "electrons_parts_pm_per_V": {"r41": -1.69}, "ions_parts_pm_per_V": {"r41": 0.39}, "refractive_index": 2.227}, "ground_state": {"method": "r²SCAN+rVV10", "program": "dft", "energy_above_hull_meV_per_atom": 0, "magnetic_order": "none"}, "notes_on_the_results": {"notes": ["The electrons' response keeps r²SCAN's own gap, which is about 3.2 eV on its k-mesh, though a mesh can miss the band edges. The cell is clamped, as above its acoustic resonances, so the part that a piezoelectric strain adds is left out.", "The product n³r is largest for about the same light and field as r.", "The ratio of n³r to the clamped permittivity along the field is largest for about the same light and field as r."]}, "run_times": {"this_property": ["r²SCAN DFPT Raman tensors and χ⁽²⁾ with their ground state (2 atoms, 4×4×4 k-mesh, 8×8×8 k-mesh for the field's response in a reduced basis): 4.5 min on 16 vCPUs (AMD EPYC).", "r²SCAN+rVV10 finite-difference Γ-point phonons with their ground state (2 atoms, 5×5×5 k-mesh): 18 s on 4 vCPUs (AMD EPYC).", "r²SCAN DFPT permittivity and Born charges with their ground state (2 atoms, 5×5×5 k-mesh, 6×6×6 k-mesh for the field's response in a reduced basis): 33 s on 4 vCPUs (Intel Xeon).", "Together these used 76 vCPU-minutes."]}}